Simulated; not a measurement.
{"formula": "Rb2CrBrCl3", "space_group": "Aea2", "property": "electric field gradients and quadrupole couplings", "method": {"name": "r²SCAN+U+rVV10 (U = 1 eV on Cr)", "program": "dft", "known_error": "In our tests on 74 crystals, none a known magnet or with a U, 83 quadrupole couplings lay typically 10% from the measured ones, but small ones can be far off, and in four salts with nearly degenerate d orbitals Fe's Mössbauer splittings were mostly 1.6 to 3 times too large."}, "notes": ["The gradients are for atoms at rest. Vzz is the tensor's principal value of largest size. A coupling is the size of eQVzz/h, for the isotope's tabulated quadrupole moment Q (Stone, IAEA, INDC(NDS)-0833, 2021). A site's number counts its element's sites in the structure's order.", "The gradients are those of the magnetic state, whose order, uneven filling of the orbitals or slight distortion can give a site a gradient or an asymmetry that the structure's symmetry forbids. Where it makes a site's atoms differ, the largest is given. An NQR line leaves out the hyperfine field of that order, which would split it.", "The remaining notes are on the crystal's structure and ground state.", "In our tests on five chlorides and bromides, the gap in r²SCAN with a U was up to 1.5 eV too narrow.", "r²SCAN+U+rVV10 can choose the wrong magnetic order, or give one to a crystal that really has none."], "caution": "The crystal's structure or ground state is in some doubt; see the notes after the results.", "values": {"sites": {"Rb1": {"Vzz_1e21_V_per_m2": -0.78, "asymmetry": 0.01, "isotope": "87Rb", "quadrupole_coupling_size_MHz": 2.51, "highest_NQR_line_MHz": 1.25}, "Rb2": {"Vzz_1e21_V_per_m2": 0.0}, "Cr": {"Vzz_1e21_V_per_m2": -5.1, "asymmetry": 0.16, "isotope": "53Cr", "quadrupole_coupling_size_MHz": 18.5, "highest_NQR_line_MHz": 9.29}, "Br": {"Vzz_1e21_V_per_m2": 14.4, "asymmetry": 0.13, "isotope": "79Br", "quadrupole_coupling_size_MHz": 108, "highest_NQR_line_MHz": 54.1}, "Cl1": {"Vzz_1e21_V_per_m2": 7.48, "asymmetry": 0.13, "Vzz_axis": "along c (towards a neighbouring Cr)", "isotope": "35Cl", "quadrupole_coupling_size_MHz": 14.8, "highest_NQR_line_MHz": 7.41}, "Cl2": {"Vzz_1e21_V_per_m2": 10.2, "asymmetry": 0.18, "Vzz_axis": "towards a neighbouring Cr", "isotope": "35Cl", "quadrupole_coupling_size_MHz": 20.1, "highest_NQR_line_MHz": 10.1}}}, "structure": {"cell": {"a": 7.157, "b": 7.157, "c": 16.132}, "sites": [["Rb", "4a", 0, 0, 0], ["Rb", "4a", 0, 0, 0.2749], ["Cr", "4a", 0, 0, 0.6317], ["Br", "4a", 0, 0, 0.7937], ["Cl", "4a", 0, 0, 0.4808], ["Cl", "8b", 0.2358, 0.2358, 0.6339]], "relaxed_in": "r²SCAN+U+rVV10 (U = 1 eV on Cr)", "starting_structure": "a calculated one from the Materials Project"}, "ground_state": {"method": "r²SCAN+U+rVV10", "program": "dft", "energy_above_hull_meV_per_atom": 2, "magnetic_order": "ferromagnetic", "kind_of_order_is_decided_in_this_method": false}, "notes_on_the_results": {"notes": ["By Löwdin's projections, Cl1's p orbital along the axis of Vzz holds 1.81 electrons, and the two across it 1.94 each on average; Cl2's p orbital along the axis of Vzz holds 1.77 electrons, and the two across it 1.94 each on average. These counts move charge from anions to cations, so they compare only between sites with like neighbours, and to about 0.03 electron. In our tests an imbalance of under 0.2 electron followed the gradient poorly.", "At Rb2, Vzz is under 0.005 in size, and is counted as zero.", "The remaining notes are on the crystal's structure and ground state.", "The magnetic order is undecided, since the lowest states are too close to rank with confidence.", "The gap depends on the order: in r²SCAN+U+rVV10 and on the same k-points, another state, with opposed spins and no net moment, has a gap that is 0.05 eV wider.", "The electrons with a U may settle in several states, and this is the lowest that a search found in this cell."]}, "run_times": {"this_property": ["r²SCAN+U+rVV10 single point with electric field gradients (14 atoms, 120 k-points, spin-polarised): 60 s on 16 vCPUs (Intel Xeon).", "r²SCAN+U+rVV10 single point (14 atoms, 120 k-points, spin-polarised): 29 s on 16 vCPUs (AMD EPYC).", "Together these used 24 vCPU-minutes."]}}